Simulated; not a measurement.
{"formula": "TiAl3", "space_group": "I4/mmm", "property": "dilute substitutional solute", "of": {"solute": "As"}, "method": {"name": "r²SCAN supercell, relaxed in a fixed cell and corrected for its strain", "program": "dft", "known_error": "In pure non-magnetic metals, plain r²SCAN missed 22 measured heats of solution by 0.13 eV on average and up to 0.5, 32 changes of volume by 0.6 Å³ and up to 3.8, with transition metals' the worst, and 18 bindings with a vacancy by 0.07 eV and up to 0.2, and all three heats at saturation were 0.3 to 0.7 eV too high; no compound was checked."}, "notes": ["One atom of As took the place of one of Al or Ti in a supercell of 80 atoms that repeats every 8.6 Å, and the atoms were relaxed in the fixed cell. Each of seven unlike sites was calculated.", "An element's sites are numbered in the order in which the structure lists them."], "values": {"replaces": "Al", "site": ["Al", "4d", 0, 0.5, 0.25], "heat_of_solution_from_its_element_eV": -0.28, "chemical_potential_of_the_replaced_atom_for_that_heat_from_its_element_eV": -0.34, "heat_of_solution_at_saturation_eV": 0.87, "change_of_volume_Å3_per_solute_atom": -1.2}, "structure": {"cell": {"a": 3.853, "c": 33.607}, "sites": [["Ti", "4e", 0, 0, 0.0583], ["Ti", "4e", 0, 0, 0.3135], ["Al", "4c", 0, 0.5, 0], ["Al", "4d", 0, 0.5, 0.25], ["Al", "4e", 0, 0, 0.1873], ["Al", "4e", 0, 0, 0.4377], ["Al", "8g", 0, 0.5, 0.1236]], "relaxed_in": "r²SCAN", "starting_structure": "a calculated one from the Materials Cloud three-dimensional crystals database, as copied in the data set Massive Atomic Diversity"}, "ground_state": {"method": "r²SCAN", "program": "dft", "energy_above_hull_meV_per_atom": 0, "magnetic_order": "none"}, "notes_on_the_results": {"notes": ["Its heat of solution on Al2 is −0.28 eV, counted from black As (space group Cmce, not its usual form), so dissolving it gives off heat. That is for the growth of the host that favours the solute most, with a chemical potential, counted from the element at 0 K, of −0.34 eV for Al, in equilibrium with solid TiAl₂ from the Materials Project. The heat would be −0.27 eV on Al3, −0.07 eV on Al5, 0.06 eV on Al4, 0.12 eV on Al1, 1.07 eV on Ti1 and 1.53 eV on Ti2, in the growth that favours each. So those differences needn't be site preferences. The As prefers the site of Al2 to that of Ti1 by 2.37 eV where the host is grown poorest in Al, and the site of Al2 to that of Ti1 by 1.00 eV where it is poorest in Ti. At saturation the heat on Al2 is 0.87 eV, with chemical potentials, counted from the elements at 0 K, of −1.03 eV for As and −0.22 eV for Al, in equilibrium with solid AlAs from the Materials Project and solid TiAs from the Materials Project. The higher the heat at saturation, the less dissolves.", "With the As on Al2, relaxing moves the nearest atoms: 8 Al by 0.07 Å outwards on average; 4 Ti by 0.05 Å inwards. The As stays on the site, and as nearest neighbours has 8 Al at 2.75 to 2.96 Å and 4 Ti at 2.82 Å. By the cell's stress and the host's bulk modulus, each atom of As would shrink the crystal by 1.2 Å³, or 8% of a mean atom's volume. This state has no moments, and no run started with one on the solute.", "On Al3 the As would change the volume by −0.6 Å³, and has 4 Ti at 2.63 Å and 8 Al at 2.92 Å. On Al5 it would change the volume by −0.7 Å³, and has 8 Al at 2.75 to 2.97 Å and 4 Ti at 2.79 to 2.88 Å. On Al4 it would change the volume by +0.0 Å³, and has 4 Ti at 2.66 Å and 8 Al at 2.80 to 2.98 Å. On Al1 it would change the volume by −0.3 Å³, and has 4 Ti at 2.70 Å and 8 Al at 2.75 to 2.93 Å. On Ti1 it would change the volume by +7.3 Å³, ends 0.66 Å off the site, and has 8 Al at 2.58 to 2.77 Å.", "No site between the atoms was calculated. Each cell was relaxed again after the As had been pushed 0.3 Å off its place, so that no symmetry could hold it. That gained no more than 0.02 eV. A lower form may still have been missed. Zero-point motion and the entropy of vibrations are left out."]}, "run_times": {"this_property": ["Choice of a supercell: 3 s on 16 vCPUs (AMD EPYC).", "r²SCAN single point, 17 runs: from 40 s (16 atoms, 700 k-points) to 5.1 min (80 atoms, 140 k-points) on 16 vCPUs (AMD EPYC), summing to 40 min.", "r²SCAN relaxation in a fixed cell, 21 runs (80 atoms, 18 k-points): from 34 s (4 steps) to 1.8 min (9 steps) on 16 vCPUs (AMD EPYC), summing to 24 min.", "Together these used 17 vCPU-hours.", "Its runs, timed or not, include those on the perfect crystal, but not any shared ones behind its elements' energies and its competing phases."]}}